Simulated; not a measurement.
{"property": "core-level binding energies and their shifts (XPS)", "surface": "hydroxylated α-Al₂O₃(0001), with 15.3 bridging OH per nm²", "species": "SiCl2 (silicon dichloride), adsorbed whole. Its Si is bonded to 1 O of the surface. It accepts 3 hydrogen bonds.", "structure_from": "r²SCAN+rVV10 in our DFT code relaxed it, after a search with a learned potential. It's the lowest structure found in which the adsorbate stays whole, and its reactions, which may lead lower, weren't searched for. In that functional it lies at -1.66 eV from the clean slab and the free adsorbate.", "series": ["Core levels after adsorption of SiClx on hydroxylated α-Al₂O₃(0001), with 15.3 bridging OH per nm², changing the number of Cl", "Core levels after adsorption of SiCl2 on hydroxylated crystalline oxides, changing the oxide", "Core levels after adsorption of SiCl2 on the metals, nitrides and oxides that meet in selective deposition, changing the surface", "Core levels after adsorption of SiCl2 on α-Al₂O₃(0001), changing how the surface is ended"], "slab": "The slab was cut from the bulk crystal, with 4 Al–O₃–Al layers, of which the lowest is held. Each outer Al was replaced by three H. Its back is bare and relaxed. Here its cell has 49 Al, 84 O, 21 H, Si and 2 Cl in all, on 1.37 nm², which makes 0.73 of the added species per nm².", "definition": "A binding energy is the energy that takes one electron out of that atom's core shell, with the other electrons relaxed and the nuclei held, as in the main line of an X-ray photoelectron spectrum (XPS). It counts from the clean face's vacuum level, with the substrate's own lines held where they are on the clean face, as spectra are aligned in practice. A measured spectrum counts from the sample's Fermi level, and so lies several eV lower, so it's the distances between the lines here, the substrate's included, that compare with one. A shift is this line less the other, so that a positive one is a higher binding energy. Its initial-state part is the change in the depth of the shell's Kohn–Sham level without a hole, and its final-state part is the rest, which is negative where the hole is better screened. Satellites, multiplets and vibrations are left out.", "method": "Plane-wave PAW DFT in VASP 6.6.1, in r²SCAN, HSE06 and PBEsol, all on that one structure, with a cutoff of 450 eV, real-space projectors, Gaussian smearing of 0.05 eV, the Γ point, and the Coulomb kernel cut off across the vacuum. The PAW files are Al_GW, O, H, Si_GW and Cl_GW. Each energy is the difference of two self-consistent total energies, with and without the hole (ΔSCF). The hole is spherical and has no spin, and the rest of the core is frozen. The runs have no spin. The electron leaves the slab. Our own classical correction turns the thin slab, with a hole in every cell, into a thick solid with one hole. It treats the hole as a charge in a layered dielectric (after Komsa and Pasquarello, Phys. Rev. Lett. 110, 095505, 2013), whose permittivity is the slab's own answer to a field in r²SCAN. With a hole the bands' fillings are held, with few or no empty bands, so VASP's warnings of too few bands and of their order are expected. The energy is minimised until a step gains under 3 meV, or for at most 16 steps (twice, if those still gain over 30), in PBEsol from the ground state's orbitals, and then in each other functional from the last one's. That aims at the state which grows out of the ground state, though where the hole pulls an empty level down, electrons can drift into it. Charges are Bader's, from critic2, and count the hole's own. They're only a rough guide to a shift, since a hole makes its atom's basin swell, and the border between two atoms of one element moves easily. So a species' gain of Bader electrons overstates what the hole draws from the slab, most of all where its atom is bonded to the surface. A bond here is a distance within about 0.4 Å of the sum of two covalent radii.", "scale": "The calculation gives only differences, so each functional is made to match one measured line of each element, which no shift depends on: Si 2p3/2 at 107.1 eV in SiH4 gas (our estimate from the 107.3 eV that Ozaki et al., 2016 give for Si 2p, which we take for the doublet's centre); Cl 2p3/2 at 207.39 eV in HCl gas (as given by Beach, 1985); O 1s at 539.9 eV in H2O gas (as given by Ozaki et al., 2016); Al 2p3/2 at 72.7 eV from the Fermi level in aluminium (as given by Preobrajenski et al., 2021), with HSE06 made to match r²SCAN on AlCl3 gas instead. ", "known_errors": "Our lab check was on OH, water and small molecules on oxides, half of them on TiO₂. r²SCAN missed 14 measured shifts between two lines of one element in one sample by 0.30 eV on average, or 11% of their mean size (HSE06 by 0.31 eV and PBEsol by 0.29 eV), and by 1.1 at most, and had the right sign in 14 of the 14 of 0.2 eV or more. It missed 4 distances between lines of unlike elements by 0.34 eV on average, or 0.16% (HSE06 by 0.26 eV and PBEsol by 0.53 eV), and by 0.5 at most. That met our own marks. It had no case like this one, with such a species on this sort of substrate, so these values' errors may be larger. The scale of Al is set in a metallic crystal, and carries over to other materials less well. On such scales r²SCAN's binding energies of gases were off from measurements by -0.1 to +0.1 eV for Sn, -1.2 to -0.3 eV for Ti, -1.1 to -0.3 eV for Cr, +0.3 to +0.4 eV for Fe and +0.2 to +0.9 eV for Co (at most 0.3%), and no other element was tested. A distance between such a line and another element's has that error too, and shifts between like compounds should be surer. On the molecules by which we chose the PAW files, r²SCAN's shifts differed on average from those of all-electron PySCF, whose whole core relaxes, by 0.18 eV for Si (7%; 6 molecules; 0.11 eV in the final-state part alone), 0.09 eV for Cl (3%; 7 molecules; 0.03 eV in the final-state part alone), 0.03 eV for O (2%; 8 molecules; 0.05 eV in the final-state part alone) and 0.15 eV for Al (6%; 6 molecules; 0.09 eV in the final-state part alone). In tests on a few insulators and semiconductors, a line moved by 0.03 eV on average and 0.16 at most with the holes twice as far apart, at the same coverage (21 holes, in PBEsol); by 0.03 eV on average and 0.10 at most with a thicker slab (9 holes, in PBEsol); by 0.01 eV on average and 0.08 at most with a finer k-mesh (15 holes, in PBEsol); by 0.03 eV on average and 0.13 at most with a cutoff of 600 eV and exact projectors (9 holes, in r²SCAN). Between our thin slabs of one compound, the distance of the substrate's own lines from each other varies by up to about 0.4 eV (0.7 in SrTiO₃). No shift of a surface species from a free molecule was checked against measurements, and such a one also has the error of the face's vacuum level. The lines are for this coverage, and include the field of the species in the other cells. In three PBEsol tests outside metals, a quarter of the coverage moved a line by 0.14 to 0.37 eV, or 14 to 27% of the species' change to the vacuum level. A line also depends on its structure: bonds 0.02 Å shorter moved one molecule's Hf 4f by 0.22 eV.", "substrate": {"about": "Its own lines are of a hole on one atom near the clean slab's middle, which is only 4 Å under its outermost atoms, moved by their initial-state shifts to the mean of that element's atoms there.", "binding_energy_eV": {"Al 2p3/2": {"r²SCAN": 77.52, "HSE06": 77.42, "PBEsol": 77.28}, "O 1s": {"r²SCAN": 534.24, "HSE06": 534.16, "PBEsol": 534.34}}, "standard_deviation_of_those_atoms'_levels_in_r²SCAN_eV": {"Al": 0.13, "O": 0.04}, "electronic_permittivity_in_the_slab's_middle_in_r²SCAN": 3.2, "change_of_the_vacuum_level_from_the_clean_face's_in_r²SCAN_eV": 1.15}, "lines": [{"line": "Si 2p3/2", "atom": "Si1", "which_is": "Si in SiCl2, bonded to 2 Cl, and to O of the surface", "atoms_like_it_with_itself": 1, "bond_lengths_ang": {"Cl": [2.17, 2.18], "surface O": [1.8]}, "height_over_the_clean_face's_outermost_heavy_atom_ang": 2.0, "binding_energy_eV": {"r²SCAN": 105.86, "HSE06": 105.96, "PBEsol": 105.87}, "shifts": [{"from": "free SiCl2's Si bonded to 2 Cl", "eV": {"r²SCAN": -3.37, "HSE06": -3.46, "PBEsol": -3.36}, "initial-state_part_in_r²SCAN_eV": -2.0, "final-state_part_in_r²SCAN_eV": -1.37}], "in_r²SCAN": {"bader_charge_without_and_with_the_hole_e": [1.59, 1.51], "species'_gain_of_bader_electrons_with_the_hole": 0.34, "correction_for_the_hole's_images_already_included_eV": 2.45}}, {"line": "Cl 2p3/2", "atom": "Cl2", "which_is": "Cl in SiCl2, bonded to Si", "atoms_like_it_with_itself": 2, "bond_lengths_ang": {"Si": [2.17]}, "hydrogen_bonds": ["accepted from O, 2.32 Å from the H"], "height_over_the_clean_face's_outermost_heavy_atom_ang": 2.7, "binding_energy_eV": {"r²SCAN": 203.19, "HSE06": 203.13, "PBEsol": 203.23}, "shifts": [{"from": "free SiCl2's Cl bonded to Si", "eV": {"r²SCAN": -2.94, "HSE06": -2.97, "PBEsol": -2.92}, "initial-state_part_in_r²SCAN_eV": -1.89, "final-state_part_in_r²SCAN_eV": -1.05}], "in_r²SCAN": {"bader_charge_without_and_with_the_hole_e": [-0.77, -0.01], "species'_gain_of_bader_electrons_with_the_hole": 0.15, "correction_for_the_hole's_images_already_included_eV": 2.51}}, {"line": "O 1s", "atom": "O3", "which_is": "surface O bonded to H and Al, and to Si of the species", "atoms_like_it_with_itself": 1, "bond_lengths_ang": {"H": [1.01], "Al": [1.94], "species Si": [1.8]}, "hydrogen_bonds": ["donated to O, 1.73 Å from the H"], "height_over_the_clean_face's_outermost_heavy_atom_ang": 0.3, "binding_energy_eV": {"r²SCAN": 536.57, "HSE06": 536.47, "PBEsol": 536.51}, "shifts": [{"from": "the substrate's own line", "eV": {"r²SCAN": 2.32, "HSE06": 2.32, "PBEsol": 2.17}, "initial-state_part_in_r²SCAN_eV": 2.12, "final-state_part_in_r²SCAN_eV": 0.2}], "in_r²SCAN": {"bader_charge_without_and_with_the_hole_e": [-1.58, -0.98], "correction_for_the_hole's_images_already_included_eV": 2.31}}], "agreement_of_the_functionals": {"shifts_whose_sign_they_agree_on": 3, "shifts_whose_sign_they_disagree_on": 0, "their_mean_span": "0.10 eV, or 3% of the shifts' mean size"}, "clean_face's_top_atoms'_binding_energies_in_r²SCAN_eV": ["O bonded to H and 2 Al, 0.0 Å deep: 535.89", "O bonded to 4 Al, 2.2 Å deep: 534.48"], "structure": {"about": "In Å, with z along the outward normal. The atoms with lines are numbered, and the rest of the species and the slab's nearest atoms follow.", "cell_ang": [[12.576, 0.0, 0.0], [-6.288, 10.891, 0.0], [0.0, 0.0, 20.0]], "atoms": ["Si1 0.00 0.00 0.00", "Cl2 1.53 1.35 0.75", "O3 0.53 -0.04 -1.72", "Cl 0.93 -1.83 0.75", "H 1.40 0.45 -1.85", "Al 0.72 -1.56 -2.91", "H 1.54 2.68 -1.15", "H -0.10 -2.86 -1.14", "H -2.08 -0.16 -1.16", "H 2.40 -1.94 -1.16", "Al -1.17 0.59 -3.32", "H -1.27 1.81 -1.13", "O 3.12 0.48 -2.02", "O 2.27 -2.02 -2.10", "O -1.31 1.99 -2.07", "O 1.81 -0.55 -4.12", "O -0.43 -2.63 -2.02", "O -2.23 -0.39 -2.09", "O -0.66 -1.02 -4.11", "O 1.35 2.71 -2.09", "H 3.42 0.25 -1.14", "O 0.08 1.68 -4.15", "Al 3.43 -1.02 -3.23", "Al -0.19 3.16 -2.89"]}, "run_times": ["the ground state of a slab in VASP, in PBEsol and then r²SCAN and then HSE06, with its answer to a field (157 atoms): 1,286 s on 16 vCPUs (AMD EPYC).", "a core hole of a slab in VASP, in PBEsol and then r²SCAN and then HSE06, 3 runs (157 atoms): 931 to 1,075 s each on 16 vCPUs (AMD EPYC, Intel Xeon)."]}